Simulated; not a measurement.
{"series": "Adatoms on hydroxylated monoclinic HfO₂(-111), with 2.3 terminal OH and 2.3 bridging OH per nm²", "what_changes": "the adatom", "about": "These values are gathered from the members' own records, and the series may have further members that aren't given here. A pair of members is compared in the methods that have both. The methods disagree on it if two put it in opposite orders, each by more than any stated margin, and it's otherwise too close to tell if one is within that margin. Signs are counted likewise. A percentage is null where the mean size is within the margin. Agreement between methods doesn't show that they're right.", "quantities": [{"quantity": "barrier for hopping, in any other direction, in eV", "methods_and_checks": ["Plane-wave PAW in the DFT code. Sites and paths were searched on a learned potential that was corrected to each member's first method, and were converged in every semilocal one, while any hybrid's values are single points. A barrier for hopping is the highest saddle on the lowest route that was found from the adatom's lowest site to a copy of it, less that site's energy. On flat faces, mostly of metals, r²SCAN+rVV10's barriers have a median error of 26% against 87 measurements, which misses our mark of 20%. Only 9 of them weren't on metals."], "members": [{"member": "Cu", "note": "Its own record lists a doubt, and the adatom is only metastable on the surface. The search's lowest site opens no bond of the surface's caps. A separate start, with the atom inside one of the surface's bonds to H, ended with one O–H bond open, 0.25 eV lower in r²SCAN+rVV10. So any barriers are those of a metastable adatom, and the barrier to that reaction wasn't calculated. Any adsorption energy in this series is that of the opened structure.", "r²SCAN+rVV10": 0.567, "rev-vdW-DF2": 0.402, "PBEsol": 0.507, "HSE06": 0.523}, {"member": "Rh", "note": "Its own record lists a doubt, and the adatom is only metastable on the surface. The search's lowest site opens no bond of the surface's caps. A separate start, with the atom inside one of the surface's bonds to H, ended with one O–H bond open, 0.14 eV lower in r²SCAN+rVV10. So any barriers are those of a metastable adatom, and the barrier to that reaction wasn't calculated. Any adsorption energy in this series is that of the opened structure.", "r²SCAN+rVV10": 1.108, "rev-vdW-DF2": 1.121, "PBEsol": 1.337, "HSE06": 0.938}], "agreement": {"margin": 0.02, "all methods": {"on_each_member's_sign": {"agree": 2, "disagree": 0}, "on_each_pair's_order": {"agree": 1, "disagree": 0}}, "rev-vdW-DF2 against r²SCAN+rVV10": {"on_each_member's_sign": {"agree": 2, "disagree": 0}, "on_each_pair's_order": {"agree": 1, "disagree": 0}, "mean_difference": -0.076, "mean_absolute_difference_as_percent_of_the_mean_size": 10.6, "mean_absolute_difference_in_changes_between_members_as_percent_of_their_mean_size": 32.9}, "PBEsol against r²SCAN+rVV10": {"on_each_member's_sign": {"agree": 2, "disagree": 0}, "on_each_pair's_order": {"agree": 1, "disagree": 0}, "mean_difference": 0.0845, "mean_absolute_difference_as_percent_of_the_mean_size": 17.3, "mean_absolute_difference_in_changes_between_members_as_percent_of_their_mean_size": 53.4}, "HSE06 against r²SCAN+rVV10": {"on_each_member's_sign": {"agree": 2, "disagree": 0}, "on_each_pair's_order": {"agree": 1, "disagree": 0}, "mean_difference": -0.107, "mean_absolute_difference_as_percent_of_the_mean_size": 12.8, "mean_absolute_difference_in_changes_between_members_as_percent_of_their_mean_size": 23.3}}}, {"quantity": "adsorption energy, in eV", "methods_and_checks": ["Plane-wave PAW in the DFT code. Sites and paths were searched on a learned potential that was corrected to each member's first method, and were converged in every semilocal one, while any hybrid's values are single points. An adsorption energy is from the clean slab and the free atom, and is negative where the atom binds. Against 26 measured adsorption energies of metal atoms, nearly all on metals, r²SCAN+rVV10's median error is 26% (0.53 eV; always guessing the measured median gives 15%), and it binds too strongly in 21. That misses our mark of 10%."], "members": [{"member": "Cu", "note": "Its own record lists a doubt, and the adatom is only metastable on the surface. The search's lowest site opens no bond of the surface's caps. A separate start, with the atom inside one of the surface's bonds to H, ended with one O–H bond open, 0.25 eV lower in r²SCAN+rVV10. So any barriers are those of a metastable adatom, and the barrier to that reaction wasn't calculated. Any adsorption energy in this series is that of the opened structure.", "r²SCAN+rVV10": -1.794, "rev-vdW-DF2": -1.206, "PBEsol": -1.4}, {"member": "Mo", "note": "Its own record lists a doubt, and the adatom is only metastable on the surface. A rearranged structure has an adsorption energy of -3.64 eV in r²SCAN+rVV10. Its lowest site has opened a bond of the surface's caps.", "r²SCAN+rVV10": -2.841, "rev-vdW-DF2": -2.974, "PBEsol": -3.037, "HSE06+D3(BJ)": -2.824}, {"member": "Ru", "note": "Its own record lists a doubt. Its lowest site has opened a bond of the surface's caps.", "r²SCAN+rVV10": -3.193, "rev-vdW-DF2": -3.324, "PBEsol": -3.711, "HSE06+D3(BJ)": -2.71}, {"member": "Rh", "note": "Its own record lists a doubt, and the adatom is only metastable on the surface. The search's lowest site opens no bond of the surface's caps. A separate start, with the atom inside one of the surface's bonds to H, ended with one O–H bond open, 0.14 eV lower in r²SCAN+rVV10. So any barriers are those of a metastable adatom, and the barrier to that reaction wasn't calculated. Any adsorption energy in this series is that of the opened structure.", "r²SCAN+rVV10": -3.028, "rev-vdW-DF2": -3.153, "PBEsol": -3.553}, {"member": "Ir", "note": "Its own record lists a doubt. Its lowest site has opened a bond of the surface's caps.", "r²SCAN+rVV10": -4.19, "rev-vdW-DF2": -4.22, "PBEsol": -4.711, "HSE06+D3(BJ)": -3.851}], "agreement": {"margin": 0.02, "all methods": {"on_each_member's_sign": {"agree": 5, "disagree": 0}, "on_each_pair's_order": {"agree": 9, "disagree": 1}}, "rev-vdW-DF2 against r²SCAN+rVV10": {"on_each_member's_sign": {"agree": 5, "disagree": 0}, "on_each_pair's_order": {"agree": 10, "disagree": 0}, "mean_difference": 0.0338, "mean_absolute_difference_as_percent_of_the_mean_size": 6.7, "mean_absolute_difference_in_changes_between_members_as_percent_of_their_mean_size": 30.0}, "PBEsol against r²SCAN+rVV10": {"on_each_member's_sign": {"agree": 5, "disagree": 0}, "on_each_pair's_order": {"agree": 10, "disagree": 0}, "mean_difference": -0.273, "mean_absolute_difference_as_percent_of_the_mean_size": 14.3, "mean_absolute_difference_in_changes_between_members_as_percent_of_their_mean_size": 42.0}, "HSE06+D3(BJ) against r²SCAN+rVV10": {"on_each_member's_sign": {"agree": 3, "disagree": 0}, "on_each_pair's_order": {"agree": 2, "disagree": 1}, "mean_difference": 0.28, "mean_absolute_difference_as_percent_of_the_mean_size": 8.2, "mean_absolute_difference_in_changes_between_members_as_percent_of_their_mean_size": 34.5}}}]}